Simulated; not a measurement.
{"formula": "Zr2CuGeSi3", "space_group": "Cmcm", "property": "plasma frequency and Fermi velocity", "method": {"name": "r²SCAN", "program": "The DFT code and BoltzTraP2 26.3.1", "known_error": "In our tests on 28 metals, its plasma frequencies missed the measured ones by 13% in the median and were mostly too high, most of all in the magnets Fe and FeSn, at 1.7 and 2.6 times the measured."}, "notes": ["BoltzTraP2 interpolated the bands from 2805 irreducible k-points. The sums over the Fermi surface are at 300 K, without spin–orbit coupling. The plasma frequency is Drude's, unscreened. All electrons are taken to have one mean free path λ, which isn't calculated. Correlations that make electrons heavier are left out."], "structure": {"cell": {"a": 3.72, "b": 33.154, "c": 3.701}, "sites": [["Zr", "4c", 0, 0.0467, 0.25], ["Zr", "4c", 0, 0.3223, 0.25], ["Cu", "4c", 0, 0.75, 0.25], ["Ge", "4c", 0, 0.6127, 0.25], ["Si", "4c", 0, 0.205, 0.25], ["Si", "4c", 0, 0.4768, 0.25], ["Si", "4c", 0, 0.887, 0.25]], "relaxed_in": "r²SCAN", "starting_structure": "a calculated one, made by putting other elements into a structure from the Materials Project or the Crystallography Open Database and relaxing it with the learned potential PET-OMat"}, "values": {"plasma_frequency_eV": 3.48, "rms_fermi_velocity_1e5_m_per_s": 5.46, "resistivity_times_mean_free_path_1e-16_ohm_m2": 23.5, "lowest_plasma_frequency_eV": 2.18, "highest_plasma_frequency_eV": 4.09, "resistivity_times_mean_free_path_along_best_axis_1e-16_ohm_m2": 17.2, "resistivity_times_mean_free_path_along_worst_axis_1e-16_ohm_m2": 51.6}, "ground_state": {"method": "r²SCAN", "program": "dft", "energy_above_hull_meV_per_atom": 14, "magnetic_order": "none"}, "notes_on_the_results": {"notes": ["The plasma frequency is 4.09 eV along a, 3.84 along c and 2.18 along b, with a root mean square of 3.48. On their own k-mesh, these sums have 0.25 states per eV and atom at the Fermi level.", "The resistivity times λ is 17.2 × 10⁻¹⁶ Ω m² along a, 19.8 along c and 51.6 along b, with a harmonic mean of 23.5."]}, "run_times": {"this_property": ["r²SCAN single point with band energies, 11 runs (14 atoms, 216 k-points): from 11 s (bands at 75 k-points) to 46 s (bands at 1,118 k-points) on 16 vCPUs (AMD EPYC), summing to 5.5 min.", "BoltzTraP2, band interpolation and Boltzmann transport, 5 runs (14 atoms): from 4 s (7 bands, 189 irreducible k-points) to 72 s (7 bands, 2,805 irreducible k-points) on 4 vCPUs (AMD EPYC), summing to 99 s.", "Together these used 95 vCPU-minutes."]}}